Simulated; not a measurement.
{"material": "amorphous La₀.₉Sn₀.₁O₁.₅₅ on GaN", "family": "amorphous insulators on GaN and silicon carbide", "design": {"channel": "GaN", "host": "La", "guest": "Sn", "share": 0.1, "nitrogen": 0}, "what": "one periodic stack of amorphous La₀.₉Sn₀.₁O₁.₅₅ and GaN(0001), with two interfaces", "formula": "Ga120La34Sn4H18N120O68", "method": "Quenched from the melt with the learned potential PET-MAD, and partly relaxed in r²SCAN with the channel's inner planes held. The barriers use this stack's line-up, HSE06 edges for the channel, and dielectric-dependent PBE0 edges for the vibrating glass. The channel is two mirrored halves, whose backs are capped with hydrogen and face each other across a gap.", "check_against_measurements": {"summary": "Barriers for holes were compared with 18 photoemission values from three groups, mostly of simple oxides on GaN. A change of insulator within one group's values was 0.63 eV off, against 1.03 eV for predicting no change, but among the metal oxides alone it was hardly better than predicting no change. Barriers for electrons failed the same check (1.6 eV off, no better than no change), and oxynitrides, the interface's own dipole and the other properties are unchecked.", "properties": {"barrier for holes": {"bar": "missed, with an error in a change of 0.63 eV, where 0.5 was allowed and predicting no change gives 1.03", "least_change_taken_as_resolved": "0.65 eV"}}, "failed": {"barrier for electrons": "an error in a change of 1.63 eV, against a bar of 0.50 and 1.60 for predicting no change"}}, "known_limit": "Against 12 measured cases on GaN and SiC, ten of this method's conduction edges were within about 0.8 eV, as often high as low. MgO's was about 3 eV too low, and that of an oxide of Al and Ti 1.5 eV too high. So a change in the barrier for electrons between insulators was no better than predicting none.", "caveats": ["By our own rule, a cell is partly crystallised if its cations' strongest Bragg peak is over half a perfect crystal's. Glassy ones have 0.15 to 0.4 of it, and some lie between.", "The hybrid's gaps of these glasses can miss those of real films by about 2 eV either way. Silica's is 9.9 eV against a measured 8.9 (Afanas'ev and Stesmans, 2000), and MgO's barriers on GaN are 2.3 eV for holes and 0.1 for electrons, against a measured 1.2 and 2.8 (Supardan and colleagues, 2019)."], "against_photoemission": "This very pair wasn't compared. In the check's La₂O₃ on GaN, the barrier for holes is 0.97 eV below one group's measured value. This design may miss by another amount.", "quench_ps": 13.8, "partly_crystallised": false, "strongest_bragg_peak_of_the_cations": 0.344, "barriers_ev": {"electrons": 1.38, "holes": 0.257}, "r2scan_gap_at_one_k_point_ev": 2.098, "largest_force_left_ev_angstrom": 0.039, "structure_from_learned_potential": {"lattice_angstrom": [[9.567, 5.524, 0.0], [-9.567, 5.524, 0.0], [0.0, 0.0, 47.333]], "sites_fractional": [["Ga", 0.0104, 0.5023, 0.5954], ["Ga", 0.1682, 0.8388, 0.592], ["Ga", 0.9927, 0.9917, 0.5942], ["Ga", 0.1627, 0.3266, 0.5929], ["Ga", 0.3383, 0.6698, 0.5968], ["Ga", 0.3338, 0.1676, 0.5841], ["Ga", 0.4993, 0.5013, 0.5945], ["Ga", 0.6689, 0.8397, 0.5808], ["Ga", 0.4992, 0.0008, 0.5913], ["Ga", 0.671, 0.3354, 0.5931], ["Ga", 0.8392, 0.664, 0.5932], ["Ga", 0.8378, 0.174, 0.5909], ["N", 0.1757, 0.6735, 0.5802], ["N", 0.3359, 0.0023, 0.5773], ["N", 0.1616, 0.1587, 0.5789], ["N", 0.3318, 0.4989, 0.5809], ["N", 0.4979, 0.8336, 0.5783], ["N", 0.5026, 0.3373, 0.5794], ["N", 0.6686, 0.6682, 0.5794], ["N", 0.8366, 0.0074, 0.5769], ["N", 0.6664, 0.1674, 0.5786], ["N", 0.839, 0.4986, 0.5798], ["N", 0.9979, 0.8318, 0.5784], ["N", 0.0052, 0.3374, 0.5784], ["Ga", 0.1677, 0.6668, 0.5389], ["Ga", 0.3329, 0.9982, 0.5363], ["Ga", 0.1638, 0.1658, 0.5371], ["Ga", 0.3329, 0.5005, 0.5391], ["Ga", 0.4955, 0.8323, 0.5366], ["Ga", 0.5027, 0.3359, 0.5372], ["Ga", 0.6673, 0.6635, 0.5371], ["Ga", 0.8371, 0.0042, 0.536], ["Ga", 0.6668, 0.1671, 0.5377], ["Ga", 0.8354, 0.4998, 0.5385], ["Ga", 0.9996, 0.8331, 0.5378], ["Ga", 0.0013, 0.3354, 0.5377], ["N", 0.0, 0.5, 0.5244], ["N", 0.1667, 0.8333, 0.5244], ["N", 0.0, 0.0, 0.5244], ["N", 0.1667, 0.3333, 0.5244], ["N", 0.3333, 0.6667, 0.5244], ["N", 0.3333, 0.1667, 0.5244], ["N", 0.5, 0.5, 0.5244], ["N", 0.6667, 0.8333, 0.5244], ["N", 0.5, 0.0, 0.5244], ["N", 0.6667, 0.3333, 0.5244], ["N", 0.8333, 0.6667, 0.5244], ["N", 0.8333, 0.1667, 0.5244], ["Ga", 0.0, 0.5, 0.483], ["Ga", 0.1667, 0.8333, 0.483], ["Ga", 0.0, 0.0, 0.483], ["Ga", 0.1667, 0.3333, 0.483], ["Ga", 0.3333, 0.6667, 0.483], ["Ga", 0.3333, 0.1667, 0.483], ["Ga", 0.5, 0.5, 0.483], ["Ga", 0.6667, 0.8333, 0.483], ["Ga", 0.5, 0.0, 0.483], ["Ga", 0.6667, 0.3333, 0.483], ["Ga", 0.8333, 0.6667, 0.483], ["Ga", 0.8333, 0.1667, 0.483], ["N", 0.1667, 0.6667, 0.4695], ["N", 0.3333, 1.0, 0.4695], ["N", 0.1667, 0.1667, 0.4695], ["N", 0.3333, 0.5, 0.4695], ["N", 0.5, 0.8333, 0.4695], ["N", 0.5, 0.3333, 0.4695], ["N", 0.6667, 0.6667, 0.4695], ["N", 0.8333, 1.0, 0.4695], ["N", 0.6667, 0.1667, 0.4695], ["N", 0.8333, 0.5, 0.4695], ["N", 0.0, 0.8333, 0.4695], ["N", 1.0, 0.3333, 0.4695], ["Ga", 0.1667, 0.6667, 0.4282], ["Ga", 0.3333, 1.0, 0.4282], ["Ga", 0.1667, 0.1667, 0.4282], ["Ga", 0.3333, 0.5, 0.4282], ["Ga", 0.5, 0.8333, 0.4282], ["Ga", 0.5, 0.3333, 0.4282], ["Ga", 0.6667, 0.6667, 0.4282], ["Ga", 0.8333, 1.0, 0.4282], ["Ga", 0.6667, 0.1667, 0.4282], ["Ga", 0.8333, 0.5, 0.4282], ["Ga", 0.0, 0.8333, 0.4282], ["Ga", 1.0, 0.3333, 0.4282], ["N", 0.0, 0.5, 0.4146], ["N", 0.1667, 0.8333, 0.4146], ["N", 0.0, 0.0, 0.4146], ["N", 0.1667, 0.3333, 0.4146], ["N", 0.3333, 0.6667, 0.4146], ["N", 0.3333, 0.1667, 0.4146], ["N", 0.5, 0.5, 0.4146], ["N", 0.6667, 0.8333, 0.4146], ["N", 0.5, 0.0, 0.4146], ["N", 0.6667, 0.3333, 0.4146], ["N", 0.8333, 0.6667, 0.4146], ["N", 0.8333, 0.1667, 0.4146], ["Ga", 0.0, 0.5, 0.3733], ["Ga", 0.1667, 0.8333, 0.3733], ["Ga", 0.0, 0.0, 0.3733], ["Ga", 0.1667, 0.3333, 0.3733], ["Ga", 0.3333, 0.6667, 0.3733], ["Ga", 0.3333, 0.1667, 0.3733], ["Ga", 0.5, 0.5, 0.3733], ["Ga", 0.6667, 0.8333, 0.3733], ["Ga", 0.5, 0.0, 0.3733], ["Ga", 0.6667, 0.3333, 0.3733], ["Ga", 0.8333, 0.6667, 0.3733], ["Ga", 0.8333, 0.1667, 0.3733], ["N", 0.1667, 0.6667, 0.3598], ["N", 0.3333, 1.0, 0.3598], ["N", 0.1667, 0.1667, 0.3598], ["N", 0.3333, 0.5, 0.3598], ["N", 0.5, 0.8333, 0.3598], ["N", 0.5, 0.3333, 0.3598], ["N", 0.6667, 0.6667, 0.3598], ["N", 0.8333, 1.0, 0.3598], ["N", 0.6667, 0.1667, 0.3598], ["N", 0.8333, 0.5, 0.3598], ["N", 0.0, 0.8333, 0.3598], ["N", 1.0, 0.3333, 0.3598], ["H", 0.3333, 1.0, 0.3382], ["H", 0.1667, 0.1667, 0.3382], ["H", 0.3333, 0.5, 0.3382], ["H", 0.5, 0.8333, 0.3382], ["H", 0.6667, 0.6667, 0.3382], ["H", 0.6667, 0.1667, 0.3382], ["H", 0.8333, 0.5, 0.3382], ["H", 0.0, 0.8333, 0.3382], ["H", 1.0, 0.3333, 0.3382], ["Ga", 0.0067, 0.5033, 0.001], ["Ga", 0.1623, 0.8363, 0.0023], ["Ga", 0.9923, 0.9905, 1.0], ["Ga", 0.1668, 0.3203, 0.0002], ["Ga", 0.3311, 0.659, 0.0006], ["Ga", 0.3419, 0.1658, 0.0014], ["Ga", 0.5007, 0.4964, 0.9977], ["Ga", 0.6639, 0.8307, 0.9971], ["Ga", 0.4887, 0.9867, 0.9985], ["Ga", 0.6692, 0.3301, 0.9991], ["Ga", 0.8314, 0.659, 0.0], ["Ga", 0.8353, 0.1666, 0.0096], ["N", 0.1695, 0.6697, 0.0142], ["N", 0.335, 0.9976, 0.0148], ["N", 0.1657, 0.1541, 0.0138], ["N", 0.3317, 0.4908, 0.0129], ["N", 0.4991, 0.8275, 0.013], ["N", 0.507, 0.3359, 0.0136], ["N", 0.6655, 0.6657, 0.0119], ["N", 0.8288, 0.9956, 0.0138], ["N", 0.6618, 0.1585, 0.0125], ["N", 0.835, 0.4941, 0.0137], ["N", 0.9914, 0.8264, 0.0148], ["N", 0.0044, 0.3336, 0.014], ["Ga", 0.1678, 0.6678, 0.0552], ["Ga", 0.3338, 0.9998, 0.0555], ["Ga", 0.1667, 0.1646, 0.0549], ["Ga", 0.3341, 0.499, 0.0545], ["Ga", 0.5004, 0.8328, 0.0543], ["Ga", 0.5011, 0.3348, 0.0547], ["Ga", 0.6662, 0.6664, 0.0539], ["Ga", 0.8325, 0.9962, 0.0558], ["Ga", 0.6629, 0.1656, 0.0554], ["Ga", 0.8334, 0.4996, 0.0548], ["Ga", 0.9987, 0.8321, 0.0554], ["Ga", 0.0034, 0.3362, 0.0561], ["N", 0.0, 0.5, 0.0684], ["N", 0.1667, 0.8333, 0.0684], ["N", 0.0, 0.0, 0.0684], ["N", 0.1667, 0.3333, 0.0684], ["N", 0.3333, 0.6667, 0.0684], ["N", 0.3333, 0.1667, 0.0684], ["N", 0.5, 0.5, 0.0684], ["N", 0.6667, 0.8333, 0.0684], ["N", 0.5, 0.0, 0.0684], ["N", 0.6667, 0.3333, 0.0684], ["N", 0.8333, 0.6667, 0.0684], ["N", 0.8333, 0.1667, 0.0684], ["Ga", 0.0, 0.5, 0.1097], ["Ga", 0.1667, 0.8333, 0.1097], ["Ga", 0.0, 0.0, 0.1097], ["Ga", 0.1667, 0.3333, 0.1097], ["Ga", 0.3333, 0.6667, 0.1097], ["Ga", 0.3333, 0.1667, 0.1097], ["Ga", 0.5, 0.5, 0.1097], ["Ga", 0.6667, 0.8333, 0.1097], ["Ga", 0.5, 0.0, 0.1097], ["Ga", 0.6667, 0.3333, 0.1097], ["Ga", 0.8333, 0.6667, 0.1097], ["Ga", 0.8333, 0.1667, 0.1097], ["N", 0.1667, 0.6667, 0.1233], ["N", 0.3333, 1.0, 0.1233], ["N", 0.1667, 0.1667, 0.1233], ["N", 0.3333, 0.5, 0.1233], ["N", 0.5, 0.8333, 0.1233], ["N", 0.5, 0.3333, 0.1233], ["N", 0.6667, 0.6667, 0.1233], ["N", 0.8333, 1.0, 0.1233], ["N", 0.6667, 0.1667, 0.1233], ["N", 0.8333, 0.5, 0.1233], ["N", 0.0, 0.8333, 0.1233], ["N", 1.0, 0.3333, 0.1233], ["Ga", 0.1667, 0.6667, 0.1646], ["Ga", 0.3333, 1.0, 0.1646], ["Ga", 0.1667, 0.1667, 0.1646], ["Ga", 0.3333, 0.5, 0.1646], ["Ga", 0.5, 0.8333, 0.1646], ["Ga", 0.5, 0.3333, 0.1646], ["Ga", 0.6667, 0.6667, 0.1646], ["Ga", 0.8333, 1.0, 0.1646], ["Ga", 0.6667, 0.1667, 0.1646], ["Ga", 0.8333, 0.5, 0.1646], ["Ga", 0.0, 0.8333, 0.1646], ["Ga", 1.0, 0.3333, 0.1646], ["N", 0.0, 0.5, 0.1781], ["N", 0.1667, 0.8333, 0.1781], ["N", 0.0, 0.0, 0.1781], ["N", 0.1667, 0.3333, 0.1781], ["N", 0.3333, 0.6667, 0.1781], ["N", 0.3333, 0.1667, 0.1781], ["N", 0.5, 0.5, 0.1781], ["N", 0.6667, 0.8333, 0.1781], ["N", 0.5, 0.0, 0.1781], ["N", 0.6667, 0.3333, 0.1781], ["N", 0.8333, 0.6667, 0.1781], ["N", 0.8333, 0.1667, 0.1781], ["Ga", 0.0, 0.5, 0.2195], ["Ga", 0.1667, 0.8333, 0.2195], ["Ga", 0.0, 0.0, 0.2195], ["Ga", 0.1667, 0.3333, 0.2195], ["Ga", 0.3333, 0.6667, 0.2195], ["Ga", 0.3333, 0.1667, 0.2195], ["Ga", 0.5, 0.5, 0.2195], ["Ga", 0.6667, 0.8333, 0.2195], ["Ga", 0.5, 0.0, 0.2195], ["Ga", 0.6667, 0.3333, 0.2195], ["Ga", 0.8333, 0.6667, 0.2195], ["Ga", 0.8333, 0.1667, 0.2195], ["N", 0.1667, 0.6667, 0.233], ["N", 0.3333, 1.0, 0.233], ["N", 0.1667, 0.1667, 0.233], ["N", 0.3333, 0.5, 0.233], ["N", 0.5, 0.8333, 0.233], ["N", 0.5, 0.3333, 0.233], ["N", 0.6667, 0.6667, 0.233], ["N", 0.8333, 1.0, 0.233], ["N", 0.6667, 0.1667, 0.233], ["N", 0.8333, 0.5, 0.233], ["N", 0.0, 0.8333, 0.233], ["N", 1.0, 0.3333, 0.233], ["H", 0.3333, 1.0, 0.2546], ["H", 0.1667, 0.1667, 0.2546], ["H", 0.3333, 0.5, 0.2546], ["H", 0.5, 0.8333, 0.2546], ["H", 0.6667, 0.6667, 0.2546], ["H", 0.6667, 0.1667, 0.2546], ["H", 0.8333, 0.5, 0.2546], ["H", 0.0, 0.8333, 0.2546], ["H", 1.0, 0.3333, 0.2546], ["O", 0.326, 0.0724, 0.7149], ["O", 0.0328, 0.5223, 0.9621], ["O", 0.8846, 0.3205, 0.9236], ["O", 0.6688, 0.2962, 0.7684], ["La", 0.9592, 0.128, 0.6659], ["La", 0.1571, 0.1584, 0.8722], ["O", 0.4266, 0.5038, 0.8533], ["La", 0.2841, 0.7999, 0.8076], ["O", 0.3989, 0.0046, 0.7709], ["O", 0.9108, 0.0493, 0.7173], ["O", 0.4936, 0.3174, 0.8073], ["La", 0.2953, 0.0578, 0.6644], ["O", 0.2824, 0.6045, 0.9059], ["O", 0.3225, 0.6454, 0.962], ["O", 0.3765, 0.1827, 0.9632], ["O", 0.1692, 0.8852, 0.6286], ["O", 0.1623, 0.5302, 0.812], ["O", 0.545, 0.276, 0.8677], ["La", 0.6981, 0.0861, 0.942], ["O", 0.1493, 0.2825, 0.6304], ["La", 0.2316, 0.4651, 0.7716], ["La", 0.4632, 0.846, 0.6752], ["O", 0.6387, 0.0822, 0.8975], ["O", 0.6849, 0.6865, 0.6844], ["Sn", 0.5421, 0.42, 0.8433], ["O", 0.6569, 0.3167, 0.6317], ["La", 0.9069, 0.8003, 0.7914], ["O", 0.2684, 0.9669, 0.9027], ["O", 0.8342, 0.9169, 0.8244], ["O", 0.9869, 0.6808, 0.7075], ["La", 0.8415, 0.7954, 0.9275], ["O", 0.2866, 0.2833, 0.9101], ["O", 0.3709, 0.3032, 0.6757], ["La", 0.2129, 0.5247, 0.8597], ["O", 0.1379, 0.2683, 0.9631], ["O", 0.8482, 0.2092, 0.629], ["O", 0.1462, 0.1789, 0.8239], ["O", 0.1329, 0.3232, 0.6942], ["O", 0.8532, 0.5873, 0.7719], ["La", 0.431, 0.0082, 0.8713], ["La", 0.8796, 0.8235, 0.7166], ["La", 0.5854, 0.1395, 0.8035], ["O", 0.007, 0.9481, 0.895], ["O", 0.8283, 0.6552, 0.6319], ["La", 0.2399, 0.7774, 0.9365], ["O", 0.1547, 0.8742, 0.9647], ["O", 0.0496, 0.7441, 0.8176], ["O", 0.5161, 0.5158, 0.6329], ["O", 0.66, 0.7583, 0.8947], ["O", 0.0561, 0.5297, 0.6326], ["O", 0.5262, 0.8775, 0.8168], ["La", 0.2279, 0.8438, 0.7325], ["O", 0.3924, 0.6874, 0.6344], ["O", 0.9814, 0.5221, 0.8579], ["La", 0.0514, 0.754, 0.8698], ["O", 0.348, 0.3124, 0.757], ["Sn", 0.8929, 0.1798, 0.7444], ["La", 0.6993, 0.7665, 0.6425], ["O", 0.734, 0.4623, 0.9077], ["La", 0.5872, 0.4766, 0.7661], ["La", 0.9287, 0.4891, 0.808], ["O", 0.6654, 0.847, 0.9574], ["La", 0.5572, 0.8216, 0.7644], ["La", 0.9262, 0.1436, 0.8121], ["La", 0.123, 0.3939, 0.9293], ["La", 0.0376, 0.6938, 0.6576], ["O", 0.9741, 0.3779, 0.7652], ["O", 0.6968, 0.9852, 0.662], ["La", 0.8735, 0.4692, 0.733], ["O", 0.2575, 0.8328, 0.6814], ["O", 0.0825, 0.9261, 0.7561], ["La", 0.6311, 0.7623, 0.847], ["O", 0.0079, 0.6673, 0.9153], ["O", 0.8005, 0.2537, 0.8288], ["O", 0.6944, 0.3195, 0.9602], ["O", 0.4879, 0.0026, 0.6298], ["O", 0.5079, 0.4987, 0.958], ["O", 0.649, 0.4173, 0.7189], ["O", 0.4907, 0.8963, 0.722], ["La", 0.5115, 0.3314, 0.9284], ["O", 0.2666, 0.7688, 0.8586], ["La", 0.1691, 0.0722, 0.9407], ["La", 0.6047, 0.4287, 0.6716], ["Sn", 0.6672, 0.1492, 0.6477], ["La", 0.4877, 0.6594, 0.9307], ["La", 0.2865, 0.4511, 0.6592], ["O", 0.0737, 0.9971, 0.683], ["La", 0.5571, 0.1472, 0.7293], ["O", 0.7353, 0.7615, 0.7559], ["O", 0.7116, 0.5974, 0.8313], ["O", 0.4817, 0.9739, 0.9592], ["Sn", 0.8659, 0.4941, 0.94], ["O", 0.8239, 0.6301, 0.9613], ["O", 0.0562, 0.2963, 0.8772], ["La", 0.8042, 0.3194, 0.8783], ["O", 0.7434, 0.0679, 0.773], ["O", 0.8057, 0.241, 0.7149], ["O", 0.0556, 0.189, 0.7669], ["O", 0.2734, 0.6923, 0.7608], ["La", 0.1882, 0.1773, 0.7213], ["O", 0.4669, 0.5955, 0.7791], ["O", 0.344, 0.0296, 0.8278], ["La", 0.2656, 0.1274, 0.7906], ["O", 0.5507, 0.1499, 0.6788], ["O", 0.9177, 0.9597, 0.6293], ["O", 0.9527, 0.9677, 0.9616]]}, "structure_after_r2scan": {"lattice_angstrom": [[9.567, 5.524, 0.0], [-9.567, 5.524, 0.0], [0.0, 0.0, 47.333]], "sites_fractional": [["Ga", 0.0088, 0.5046, 0.5964], ["Ga", 0.1674, 0.8416, 0.5927], ["Ga", 0.9916, 0.9919, 0.5952], ["Ga", 0.1615, 0.3275, 0.5932], ["Ga", 0.3383, 0.6723, 0.5972], ["Ga", 0.332, 0.1668, 0.5851], ["Ga", 0.4975, 0.5019, 0.5945], ["Ga", 0.6694, 0.8413, 0.5808], ["Ga", 0.4984, 0.0023, 0.5918], ["Ga", 0.6696, 0.3366, 0.5935], ["Ga", 0.8361, 0.6646, 0.5943], ["Ga", 0.8366, 0.1759, 0.5915], ["N", 0.1749, 0.6756, 0.5807], ["N", 0.3353, 0.0026, 0.5773], ["N", 0.1605, 0.1594, 0.5792], ["N", 0.3304, 0.5003, 0.5808], ["N", 0.4981, 0.8355, 0.5784], ["N", 0.5007, 0.3373, 0.5795], ["N", 0.6674, 0.6689, 0.5793], ["N", 0.8365, 0.0098, 0.5771], ["N", 0.6654, 0.1688, 0.5786], ["N", 0.8376, 0.5004, 0.5802], ["N", 0.9955, 0.8317, 0.5787], ["N", 0.0042, 0.3397, 0.5788], ["Ga", 0.1675, 0.6672, 0.5395], ["Ga", 0.3329, 0.9984, 0.5366], ["Ga", 0.1637, 0.1657, 0.5376], ["Ga", 0.3325, 0.5006, 0.5393], ["Ga", 0.4953, 0.8326, 0.537], ["Ga", 0.5023, 0.3355, 0.5376], ["Ga", 0.6674, 0.6634, 0.5374], ["Ga", 0.8376, 0.0049, 0.5364], ["Ga", 0.6667, 0.1672, 0.538], ["Ga", 0.8355, 0.5003, 0.539], ["Ga", 0.9991, 0.833, 0.5383], ["Ga", 0.0011, 0.3359, 0.5382], ["N", 0.0, 0.5, 0.5244], ["N", 0.1667, 0.8333, 0.5244], ["N", 0.0, 0.0, 0.5244], ["N", 0.1667, 0.3333, 0.5244], ["N", 0.3333, 0.6667, 0.5244], ["N", 0.3333, 0.1667, 0.5244], ["N", 0.5, 0.5, 0.5244], ["N", 0.6667, 0.8333, 0.5244], ["N", 0.5, 0.0, 0.5244], ["N", 0.6667, 0.3333, 0.5244], ["N", 0.8333, 0.6667, 0.5244], ["N", 0.8333, 0.1667, 0.5244], ["Ga", 0.0, 0.5, 0.483], ["Ga", 0.1667, 0.8333, 0.483], ["Ga", 0.0, 0.0, 0.483], ["Ga", 0.1667, 0.3333, 0.483], ["Ga", 0.3333, 0.6667, 0.483], ["Ga", 0.3333, 0.1667, 0.483], ["Ga", 0.5, 0.5, 0.483], ["Ga", 0.6667, 0.8333, 0.483], ["Ga", 0.5, 0.0, 0.483], ["Ga", 0.6667, 0.3333, 0.483], ["Ga", 0.8333, 0.6667, 0.483], ["Ga", 0.8333, 0.1667, 0.483], ["N", 0.1667, 0.6667, 0.4695], ["N", 0.3333, 1.0, 0.4695], ["N", 0.1667, 0.1667, 0.4695], ["N", 0.3333, 0.5, 0.4695], ["N", 0.5, 0.8333, 0.4695], ["N", 0.5, 0.3333, 0.4695], ["N", 0.6667, 0.6667, 0.4695], ["N", 0.8333, 1.0, 0.4695], ["N", 0.6667, 0.1667, 0.4695], ["N", 0.8333, 0.5, 0.4695], ["N", 0.0, 0.8333, 0.4695], ["N", 1.0, 0.3333, 0.4695], ["Ga", 0.1667, 0.6667, 0.4282], ["Ga", 0.3333, 1.0, 0.4282], ["Ga", 0.1667, 0.1667, 0.4282], ["Ga", 0.3333, 0.5, 0.4282], ["Ga", 0.5, 0.8333, 0.4282], ["Ga", 0.5, 0.3333, 0.4282], ["Ga", 0.6667, 0.6667, 0.4282], ["Ga", 0.8333, 1.0, 0.4282], ["Ga", 0.6667, 0.1667, 0.4282], ["Ga", 0.8333, 0.5, 0.4282], ["Ga", 0.0, 0.8333, 0.4282], ["Ga", 1.0, 0.3333, 0.4282], ["N", 0.0, 0.5, 0.4146], ["N", 0.1667, 0.8333, 0.4146], ["N", 0.0, 0.0, 0.4146], ["N", 0.1667, 0.3333, 0.4146], ["N", 0.3333, 0.6667, 0.4146], ["N", 0.3333, 0.1667, 0.4146], ["N", 0.5, 0.5, 0.4146], ["N", 0.6667, 0.8333, 0.4146], ["N", 0.5, 0.0, 0.4146], ["N", 0.6667, 0.3333, 0.4146], ["N", 0.8333, 0.6667, 0.4146], ["N", 0.8333, 0.1667, 0.4146], ["Ga", 0.0, 0.5, 0.3733], ["Ga", 0.1667, 0.8333, 0.3733], ["Ga", 0.0, 0.0, 0.3733], ["Ga", 0.1667, 0.3333, 0.3733], ["Ga", 0.3333, 0.6667, 0.3733], ["Ga", 0.3333, 0.1667, 0.3733], ["Ga", 0.5, 0.5, 0.3733], ["Ga", 0.6667, 0.8333, 0.3733], ["Ga", 0.5, 0.0, 0.3733], ["Ga", 0.6667, 0.3333, 0.3733], ["Ga", 0.8333, 0.6667, 0.3733], ["Ga", 0.8333, 0.1667, 0.3733], ["N", 0.1667, 0.6667, 0.3598], ["N", 0.3333, 1.0, 0.3598], ["N", 0.1667, 0.1667, 0.3598], ["N", 0.3333, 0.5, 0.3598], ["N", 0.5, 0.8333, 0.3598], ["N", 0.5, 0.3333, 0.3598], ["N", 0.6667, 0.6667, 0.3598], ["N", 0.8333, 1.0, 0.3598], ["N", 0.6667, 0.1667, 0.3598], ["N", 0.8333, 0.5, 0.3598], ["N", 0.0, 0.8333, 0.3598], ["N", 1.0, 0.3333, 0.3598], ["H", 0.3333, 1.0, 0.3382], ["H", 0.1667, 0.1667, 0.3382], ["H", 0.3333, 0.5, 0.3382], ["H", 0.5, 0.8333, 0.3382], ["H", 0.6667, 0.6667, 0.3382], ["H", 0.6667, 0.1667, 0.3382], ["H", 0.8333, 0.5, 0.3382], ["H", 0.0, 0.8333, 0.3382], ["H", 1.0, 0.3333, 0.3382], ["Ga", 0.0059, 0.5053, 0.0008], ["Ga", 0.1632, 0.8379, 0.0022], ["Ga", 0.9921, 0.9917, 0.9997], ["Ga", 0.1653, 0.3217, 0.9997], ["Ga", 0.3319, 0.6617, 0.0003], ["Ga", 0.3402, 0.1668, 0.0014], ["Ga", 0.5004, 0.4973, 0.9974], ["Ga", 0.6627, 0.8309, 0.9966], ["Ga", 0.4902, 0.9898, 0.9987], ["Ga", 0.6688, 0.3327, 0.9993], ["Ga", 0.8316, 0.662, 0.0004], ["Ga", 0.8356, 0.1679, 0.009], ["N", 0.1698, 0.6711, 0.0142], ["N", 0.3357, 0.9998, 0.015], ["N", 0.1648, 0.1559, 0.0138], ["N", 0.3312, 0.4921, 0.0128], ["N", 0.4995, 0.8296, 0.0132], ["N", 0.5061, 0.3369, 0.0137], ["N", 0.6646, 0.6667, 0.0122], ["N", 0.8284, 0.9966, 0.0137], ["N", 0.6628, 0.1612, 0.0128], ["N", 0.835, 0.4965, 0.014], ["N", 0.9926, 0.8288, 0.015], ["N", 0.0038, 0.3356, 0.0141], ["Ga", 0.1679, 0.668, 0.0549], ["Ga", 0.3339, 0.0001, 0.0553], ["Ga", 0.1665, 0.1647, 0.0546], ["Ga", 0.334, 0.4991, 0.054], ["Ga", 0.5004, 0.833, 0.0541], ["Ga", 0.501, 0.335, 0.0545], ["Ga", 0.6658, 0.6666, 0.0536], ["Ga", 0.8323, 0.9963, 0.0554], ["Ga", 0.663, 0.1658, 0.0551], ["Ga", 0.8335, 0.4999, 0.0547], ["Ga", 0.9988, 0.8325, 0.0552], ["Ga", 0.0032, 0.3364, 0.0558], ["N", 0.0, 0.5, 0.0684], ["N", 0.1667, 0.8333, 0.0684], ["N", 0.0, 0.0, 0.0684], ["N", 0.1667, 0.3333, 0.0684], ["N", 0.3333, 0.6667, 0.0684], ["N", 0.3333, 0.1667, 0.0684], ["N", 0.5, 0.5, 0.0684], ["N", 0.6667, 0.8333, 0.0684], ["N", 0.5, 0.0, 0.0684], ["N", 0.6667, 0.3333, 0.0684], ["N", 0.8333, 0.6667, 0.0684], ["N", 0.8333, 0.1667, 0.0684], ["Ga", 0.0, 0.5, 0.1097], ["Ga", 0.1667, 0.8333, 0.1097], ["Ga", 0.0, 0.0, 0.1097], ["Ga", 0.1667, 0.3333, 0.1097], ["Ga", 0.3333, 0.6667, 0.1097], ["Ga", 0.3333, 0.1667, 0.1097], ["Ga", 0.5, 0.5, 0.1097], ["Ga", 0.6667, 0.8333, 0.1097], ["Ga", 0.5, 0.0, 0.1097], ["Ga", 0.6667, 0.3333, 0.1097], ["Ga", 0.8333, 0.6667, 0.1097], ["Ga", 0.8333, 0.1667, 0.1097], ["N", 0.1667, 0.6667, 0.1233], ["N", 0.3333, 1.0, 0.1233], ["N", 0.1667, 0.1667, 0.1233], ["N", 0.3333, 0.5, 0.1233], ["N", 0.5, 0.8333, 0.1233], ["N", 0.5, 0.3333, 0.1233], ["N", 0.6667, 0.6667, 0.1233], ["N", 0.8333, 1.0, 0.1233], ["N", 0.6667, 0.1667, 0.1233], ["N", 0.8333, 0.5, 0.1233], ["N", 0.0, 0.8333, 0.1233], ["N", 1.0, 0.3333, 0.1233], ["Ga", 0.1667, 0.6667, 0.1646], ["Ga", 0.3333, 1.0, 0.1646], ["Ga", 0.1667, 0.1667, 0.1646], ["Ga", 0.3333, 0.5, 0.1646], ["Ga", 0.5, 0.8333, 0.1646], ["Ga", 0.5, 0.3333, 0.1646], ["Ga", 0.6667, 0.6667, 0.1646], ["Ga", 0.8333, 1.0, 0.1646], ["Ga", 0.6667, 0.1667, 0.1646], ["Ga", 0.8333, 0.5, 0.1646], ["Ga", 0.0, 0.8333, 0.1646], ["Ga", 1.0, 0.3333, 0.1646], ["N", 0.0, 0.5, 0.1781], ["N", 0.1667, 0.8333, 0.1781], ["N", 0.0, 0.0, 0.1781], ["N", 0.1667, 0.3333, 0.1781], ["N", 0.3333, 0.6667, 0.1781], ["N", 0.3333, 0.1667, 0.1781], ["N", 0.5, 0.5, 0.1781], ["N", 0.6667, 0.8333, 0.1781], ["N", 0.5, 0.0, 0.1781], ["N", 0.6667, 0.3333, 0.1781], ["N", 0.8333, 0.6667, 0.1781], ["N", 0.8333, 0.1667, 0.1781], ["Ga", 0.0, 0.5, 0.2195], ["Ga", 0.1667, 0.8333, 0.2195], ["Ga", 0.0, 0.0, 0.2195], ["Ga", 0.1667, 0.3333, 0.2195], ["Ga", 0.3333, 0.6667, 0.2195], ["Ga", 0.3333, 0.1667, 0.2195], ["Ga", 0.5, 0.5, 0.2195], ["Ga", 0.6667, 0.8333, 0.2195], ["Ga", 0.5, 0.0, 0.2195], ["Ga", 0.6667, 0.3333, 0.2195], ["Ga", 0.8333, 0.6667, 0.2195], ["Ga", 0.8333, 0.1667, 0.2195], ["N", 0.1667, 0.6667, 0.233], ["N", 0.3333, 1.0, 0.233], ["N", 0.1667, 0.1667, 0.233], ["N", 0.3333, 0.5, 0.233], ["N", 0.5, 0.8333, 0.233], ["N", 0.5, 0.3333, 0.233], ["N", 0.6667, 0.6667, 0.233], ["N", 0.8333, 1.0, 0.233], ["N", 0.6667, 0.1667, 0.233], ["N", 0.8333, 0.5, 0.233], ["N", 0.0, 0.8333, 0.233], ["N", 1.0, 0.3333, 0.233], ["H", 0.3333, 1.0, 0.2546], ["H", 0.1667, 0.1667, 0.2546], ["H", 0.3333, 0.5, 0.2546], ["H", 0.5, 0.8333, 0.2546], ["H", 0.6667, 0.6667, 0.2546], ["H", 0.6667, 0.1667, 0.2546], ["H", 0.8333, 0.5, 0.2546], ["H", 0.0, 0.8333, 0.2546], ["H", 1.0, 0.3333, 0.2546], ["O", 0.3228, 0.0886, 0.7159], ["O", 0.029, 0.5248, 0.9622], ["O", 0.8752, 0.3276, 0.9236], ["O", 0.6653, 0.3211, 0.77], ["La", 0.9562, 0.1368, 0.6659], ["La", 0.1458, 0.1646, 0.8705], ["O", 0.4279, 0.526, 0.8564], ["La", 0.2722, 0.8192, 0.808], ["O", 0.3935, 0.0241, 0.7727], ["O", 0.9092, 0.068, 0.7171], ["O", 0.478, 0.3358, 0.8075], ["La", 0.2944, 0.0713, 0.6654], ["O", 0.2714, 0.6039, 0.9063], ["O", 0.3257, 0.6523, 0.962], ["O", 0.3698, 0.1857, 0.9635], ["O", 0.1666, 0.9007, 0.6283], ["O", 0.1524, 0.551, 0.8122], ["O", 0.5516, 0.2946, 0.8647], ["La", 0.6939, 0.0879, 0.9401], ["O", 0.1474, 0.2858, 0.6307], ["La", 0.2281, 0.4854, 0.7728], ["La", 0.4608, 0.8544, 0.6774], ["O", 0.6259, 0.1006, 0.8978], ["O", 0.6694, 0.6975, 0.6844], ["Sn", 0.5375, 0.4414, 0.8431], ["O", 0.6528, 0.3214, 0.6319], ["La", 0.8976, 0.8179, 0.7923], ["O", 0.2682, 0.9726, 0.9038], ["O", 0.8288, 0.939, 0.8254], ["O", 0.9787, 0.698, 0.7068], ["La", 0.8302, 0.7955, 0.927], ["O", 0.2784, 0.2834, 0.9094], ["O", 0.3694, 0.3159, 0.6769], ["La", 0.2033, 0.5332, 0.8591], ["O", 0.1239, 0.2658, 0.9633], ["O", 0.843, 0.2144, 0.6293], ["O", 0.1436, 0.2193, 0.8236], ["O", 0.1287, 0.3394, 0.6937], ["O", 0.8502, 0.6098, 0.7712], ["La", 0.4233, 0.0194, 0.8698], ["La", 0.8693, 0.8371, 0.7172], ["La", 0.5742, 0.1655, 0.8053], ["O", 0.0018, 0.9548, 0.8959], ["O", 0.8217, 0.6583, 0.6329], ["La", 0.2388, 0.7788, 0.9354], ["O", 0.1593, 0.8767, 0.9651], ["O", 0.0379, 0.7588, 0.8187], ["O", 0.5119, 0.518, 0.6326], ["O", 0.6515, 0.7801, 0.8948], ["O", 0.0503, 0.5387, 0.6335], ["O", 0.5177, 0.9145, 0.8214], ["La", 0.22, 0.86, 0.7331], ["O", 0.3952, 0.6948, 0.6345], ["O", 0.9737, 0.5357, 0.8584], ["La", 0.0493, 0.7686, 0.8703], ["O", 0.3434, 0.3432, 0.7567], ["Sn", 0.8899, 0.1984, 0.744], ["La", 0.6881, 0.7717, 0.6423], ["O", 0.7248, 0.4787, 0.9092], ["La", 0.5811, 0.4998, 0.7671], ["La", 0.9191, 0.5073, 0.8081], ["O", 0.6595, 0.8413, 0.9574], ["La", 0.5503, 0.8439, 0.766], ["La", 0.9166, 0.1652, 0.8115], ["La", 0.1123, 0.3902, 0.9282], ["La", 0.0359, 0.7087, 0.6581], ["O", 0.9699, 0.3935, 0.7653], ["O", 0.6933, 0.9959, 0.6636], ["La", 0.8686, 0.4877, 0.7332], ["O", 0.2552, 0.8442, 0.682], ["O", 0.0752, 0.9409, 0.7572], ["La", 0.6198, 0.783, 0.8466], ["O", 0.0039, 0.6746, 0.9159], ["O", 0.7939, 0.2734, 0.8287], ["O", 0.6922, 0.3263, 0.9607], ["O", 0.4857, 0.0083, 0.6302], ["O", 0.5048, 0.4968, 0.9582], ["O", 0.6458, 0.4347, 0.7191], ["O", 0.4872, 0.9136, 0.7232], ["La", 0.5047, 0.3268, 0.9281], ["O", 0.2614, 0.7784, 0.8593], ["La", 0.164, 0.0683, 0.9394], ["La", 0.6048, 0.4394, 0.6717], ["Sn", 0.6624, 0.1556, 0.6485], ["La", 0.4785, 0.6511, 0.9291], ["La", 0.2859, 0.4596, 0.6591], ["O", 0.0727, 0.0114, 0.6835], ["La", 0.5544, 0.1659, 0.7306], ["O", 0.7236, 0.7786, 0.756], ["O", 0.7042, 0.6158, 0.8295], ["O", 0.4847, 0.9809, 0.9598], ["Sn", 0.862, 0.5017, 0.94], ["O", 0.8248, 0.638, 0.9622], ["O", 0.0475, 0.3046, 0.878], ["La", 0.7965, 0.3342, 0.8779], ["O", 0.7366, 0.0878, 0.7724], ["O", 0.8001, 0.2592, 0.7151], ["O", 0.0499, 0.2026, 0.7669], ["O", 0.2711, 0.7125, 0.7613], ["La", 0.1857, 0.1963, 0.7215], ["O", 0.463, 0.622, 0.7849], ["O", 0.3066, 0.0441, 0.8304], ["La", 0.2517, 0.1503, 0.7906], ["O", 0.5472, 0.1629, 0.6793], ["O", 0.9104, 0.9627, 0.6296], ["O", 0.9498, 0.9639, 0.9618]]}, "definitions": "The barrier for holes is the channel's valence edge less the insulator's, and that for electrons is the insulator's conduction edge less the channel's. By our own rule, the glass's valence edge passes over one filled level for every 20 anions, which in oxides usually puts it 0.2 to 0.7 eV under the highest, and with nitrogen can put it further. Its conduction edge passes over up to as many empty levels that are spread over fewer than ten atoms.", "run_times": ["r²SCAN and HSE06 on the channel's crystal (4 atoms): 11 s on 16 vCPUs (Intel Xeon).", "melt, quench and vibrations of the glass with PET-MAD, 6 runs (92 atoms): 1,355 to 1,589 s each on 4 vCPUs (AMD EPYC).", "r²SCAN relaxation of the glass in the DFT code, 6 runs (92 atoms): 239 to 1,456 s each on 16 vCPUs (Intel Xeon).", "levels of the glass in the DFT code, once with HSE06 and twice with dielectric-dependent PBE0, 6 runs (92 atoms): 382 to 1,175 s each on 16 vCPUs (Intel Xeon).", "melt and quench of the insulator on the channel with PET-MAD, 10 runs (274 atoms): 1,127 to 1,970 s each on 16 vCPUs (AMD EPYC).", "r²SCAN relaxation of the stack in the DFT code, 10 runs (364 atoms): 390 to 1,751 s each on 16 vCPUs (Intel Xeon)."]}